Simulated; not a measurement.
{"material": "P-31m Ta₂N(0001) on Fd-3m TiW(111) [bcc (111)]", "family": "joints between two conductors", "design": {"substrate": "TiW", "film": "Ta2N", "fit": 1}, "method": "One abrupt interface between two stoichiometric slabs in vacuum, at 0 K, with the film strained to the substrate. Indices are on the axes of each space group's standard setting. Each crystal was relaxed beforehand in r²SCAN+rVV10 in VASP. The learned potential PET-MAD ranked its faces and endings, and with D3 chose the arrangement, and but for magnetic metals and some other magnets set the film's thinning and inner displacements and each slab's far face, which DFT holds as they are. r²SCAN+rVV10 in our DFT code (PAW, 480 eV, dipole correction) relaxed up to 6 Å on each side of the interface, and the same atoms of each slab alone, for up to three pairs of endings. The values are those of the pair with the highest work of separation less the cost of its two cuts, which is the potential's less what the bare slabs gain in DFT.", "check_against_measurements": {"summary": "The works were compared with published values for 30 pairs. The 6 pairs of solid elements, whose values rest on estimated surface energies, were 0.27 J/m² off (root mean square), but the 24 of a metal on a carbide, nitride or boride, mostly measured as liquid drops and then raised by 28% (the median by which the solid metals' calculated surface energies exceed their liquids' measured surface tensions), were 1.3 J/m² too high on average, and their differences hardly beat predicting none (1.15 against 1.26 J/m²). The work functions of 41 faces, nearly all of elements, were 0.31 eV off, and 0.11 eV too low on average. Works between other compounds, and the distance, are unchecked. About a fifth of the library was added after this comparison: most of its magnets, ordered alloys and semimetals, every crystal of over 24 atoms, and those with Pr, Nd or a noble gas.", "properties": {"work of separation": {"bar": "missed, with an error in a change of 1.18 J/m², against a bar of 0.45 and 1.44 for predicting no change", "least_change_taken_as_resolved": "1.45 J/m²"}, "contact potential": {"bar": "missed, with an error in a change of 0.41 eV, against a bar of 0.30 and 0.82 for predicting no change", "least_change_taken_as_resolved": "0.45 eV"}}}, "warnings": ["Under this face, TiW's ordered cell has planes with unlike shares of Ti and W, where a random alloy's are alike. So its bare levels and the values belong to this ordering and ending, and needn't be the alloy's.", "TiW is a small ordered cell, which stands for a crystal whose mixed atoms are usually disordered.", "Nothing tests how far the two crystals would react in time, or whether this interface could be grown. Other faces, endings or oxygen contents can give very different values."], "substrate": {"formula": "TiW", "space_group": "Fd-3m", "lattice_lengths_A": [6.341, 6.341, 6.341], "face": "(111)", "cells_in_the_ending": 1, "outer_planes_before_relaxing": "W, W at 0.9 Å, Ti at 1.8 Å, Ti at 2.7 Å", "on_the_relaxed_bare_face": "each element's outermost atom lies at a depth of 0.0 Å for W and 1.4 Å for Ti", "bare_work_function_eV": 4.47}, "film": {"formula": "Ta2N", "space_group": "P-31m", "lattice_lengths_A": [5.279, 5.279, 4.923], "face": "(0001)", "cells_in_the_ending": 1, "outer_planes_before_relaxing": "Ta₃, N at 1.2 Å, Ta₃ at 2.4 Å", "on_the_relaxed_bare_face": "each element's outermost atom lies at a depth of 0.0 Å for Ta and 1.2 Å for N", "note": "The lattice lengths are the unstrained crystal's, and the bare levels the strained film's.", "bare_work_function_eV": 5.04}, "fit": "3 cells of Ta₂N(0001) on 4 of TiW(111), with [01-10] along [10-1], in 69.6 Å² and 145 atoms; the film is strained by −1.9% and −1.9% in the plane and +2.3% along its normal", "values": {"work_of_separation_J_per_m2": 5.05, "shortest_distance_across_A": 2.52, "contact_potential_eV": 0.57}, "standard_errors": {}, "definitions": {"work_of_separation_J_per_m2": "The energy to part the interface into two relaxed slabs, with the film still strained.", "shortest_distance_across_A": "The shortest distance between an atom of the substrate and one of the film.", "contact_potential_eV": "The film's work function less the substrate's, on the bare faces that join."}, "search": ["the learned potential PET-MAD, with D3's dispersion, relaxed 126 placings of 9 pairs of endings, and has a work of separation of 5.73 J/m² for this one", "TiW ends, before relaxing and in one cell of its face, in W, W at 0.9 Å, Ti at 1.8 Å, Ti at 2.7 Å", "Ta₂N ends, before relaxing and in one cell of its face, in Ta₃, N at 1.2 Å, Ta₃ at 2.4 Å", "TiW's indices are on its ordered cell's axes, and its (111) is the (111) face of its parent bcc"], "other_endings": ["in the same DFT with TiW ending in Ti, W at 0.9 Å, W at 1.8 Å, Ti at 2.7 Å, which ranks 0.49 J/m² behind: contact potential +1.78 eV and work of separation 4.32 J/m², with a bare work function of 3.26 eV for TiW and Ta–Ti nearest across (its joined cell's furthest atom, of Ti, moved 0.46 Å)", "in the same DFT with TiW ending in Ti, Ti at 0.9 Å, W at 1.8 Å, W at 2.7 Å and Ta₂N ending in N₂, Ta₃ at 1.2 Å, N at 2.5 Å, which ranks 0.51 J/m² behind: contact potential +1.65 eV and work of separation 4.55 J/m², with a bare work function of 3.35 eV for TiW, a bare work function of 4.99 eV for Ta₂N and N–Ti nearest across (its joined cell's furthest atom, of Ti, moved 0.78 Å)"], "bonding": "shortest distance across 2.52 Å (Ta–W, the film's atom first); contacts within 1.17 times their covalent radii and 0.7 Å of both atoms' shortest: Ta–W 28.7 per nm² at 2.52–3.33 Å, Ta–Ti 4.3 per nm² at 3.39–3.55 Å", "structure": {"cell_A": [[8.968, 0.0, 0.0], [-4.484, 7.766, 0.0], [0.0, 0.0, 43.2]], "symbols": "Ti Ti W W Ti Ti W W Ti Ti W W Ti Ti W W Ti Ti W W Ti Ti W W Ti Ti W W Ti Ti W W Ti Ti W W Ti Ti W W Ti Ti W W Ti Ti W W Ti Ti W W Ti Ti W W Ti Ti W W Ti Ti W W N N Ta Ta Ta N Ta Ta Ta N N Ta Ta Ta N Ta Ta Ta N N Ta Ta Ta N Ta Ta Ta N N Ta Ta Ta N Ta Ta Ta N N Ta Ta Ta N Ta Ta Ta N N Ta Ta Ta N Ta Ta Ta N N Ta Ta Ta N Ta Ta Ta N N Ta Ta Ta N Ta Ta Ta N N Ta Ta Ta N Ta Ta Ta", "substrate_atoms": 64, "positions_from_the_learned_potential_A": [[-0.0, 2.58, 7.17], [4.49, 7.76, 8.04], [2.25, 1.29, 8.79], [-0.0, 2.59, 9.75], [4.48, 7.77, 10.69], [2.24, 1.29, 11.6], [0.0, 2.59, 12.5], [0.0, 0.0, 13.41], [2.24, 1.29, 14.33], [0.0, 2.59, 15.24], [4.48, 7.75, 16.16], [2.25, 1.29, 17.06], [-0.0, 2.59, 17.82], [4.49, 7.72, 18.98], [2.2, 1.33, 19.74], [-0.02, 2.61, 20.31], [-2.25, 6.47, 7.17], [6.73, 3.88, 8.04], [0.0, 5.18, 8.79], [-2.24, 6.47, 9.75], [6.72, 3.88, 10.69], [-0.0, 5.18, 11.6], [-2.24, 6.47, 12.5], [-2.24, 3.88, 13.41], [0.0, 5.18, 14.33], [-2.24, 6.47, 15.24], [6.71, 3.89, 16.16], [-0.0, 5.19, 17.05], [-2.21, 6.49, 17.95], [6.67, 3.92, 18.99], [0.0, 5.14, 19.74], [-2.2, 6.5, 20.49], [4.48, 2.58, 7.17], [0.0, 7.76, 8.04], [6.73, 1.29, 8.79], [4.48, 2.59, 9.75], [-0.0, 7.77, 10.69], [6.73, 1.29, 11.6], [4.48, 2.59, 12.5], [4.48, 0.0, 13.41], [6.73, 1.29, 14.33], [4.48, 2.59, 15.24], [4.49, 0.0, 16.18], [6.72, 1.29, 17.05], [4.48, 2.56, 17.95], [4.49, 0.01, 19.33], [6.76, 1.32, 19.74], [4.48, 2.54, 20.49], [2.24, 6.47, 7.17], [2.24, 3.88, 8.04], [4.49, 5.18, 8.79], [2.24, 6.47, 9.75], [2.24, 3.88, 10.69], [4.48, 5.18, 11.6], [2.24, 6.47, 12.5], [2.24, 3.88, 13.41], [4.48, 5.18, 14.33], [2.24, 6.47, 15.24], [2.26, 3.89, 16.16], [4.49, 5.18, 17.1], [2.22, 6.49, 17.93], [2.29, 3.91, 18.98], [4.49, 5.18, 20.07], [2.21, 6.49, 20.45], [2.98, 4.33, 36.03], [4.47, 1.74, 36.03], [4.45, 0.03, 35.03], [5.97, 2.58, 35.04], [3.0, 2.62, 35.03], [5.97, 4.33, 33.76], [2.98, 0.87, 32.56], [5.96, 0.88, 32.56], [4.47, 3.46, 32.56], [2.98, 4.33, 31.29], [4.47, 1.74, 31.29], [4.47, 0.01, 30.01], [5.97, 2.6, 30.01], [2.98, 2.6, 30.01], [5.97, 4.33, 28.77], [2.97, 0.88, 27.52], [5.96, 0.87, 27.52], [4.47, 3.45, 27.54], [2.96, 4.3, 26.28], [4.44, 1.74, 26.23], [4.48, 0.01, 24.95], [6.0, 2.59, 25.02], [2.91, 2.58, 24.93], [6.04, 4.28, 23.84], [3.03, 0.85, 22.38], [6.0, 0.87, 22.42], [4.4, 3.52, 22.8], [-1.5, 6.92, 36.03], [-0.01, 4.33, 36.03], [-0.04, 2.62, 35.03], [1.48, 5.17, 35.04], [-1.48, 5.21, 35.03], [1.49, 6.92, 33.76], [-1.51, 3.46, 32.56], [1.48, 3.47, 32.56], [-0.01, 6.05, 32.56], [-1.51, 6.92, 31.29], [-0.01, 4.33, 31.29], [-0.01, 2.6, 30.01], [1.48, 5.19, 30.01], [-1.51, 5.19, 30.01], [1.48, 6.92, 28.77], [-1.51, 3.47, 27.53], [1.47, 3.45, 27.53], [-0.01, 6.06, 27.52], [-1.52, 6.94, 26.23], [-0.0, 4.29, 26.26], [-0.02, 2.6, 24.82], [1.47, 5.19, 25.03], [-1.48, 5.17, 25.02], [1.48, 6.92, 23.8], [-1.7, 3.58, 22.16], [1.64, 3.5, 22.14], [0.02, 6.02, 22.42], [7.46, 1.74, 36.03], [4.47, 6.92, 36.03], [4.45, 5.21, 35.03], [-3.0, 7.76, 35.04], [7.49, 0.03, 35.03], [1.49, 1.74, 33.76], [2.98, 6.05, 32.56], [-3.0, 6.05, 32.56], [-0.01, 0.88, 32.56], [7.46, 1.74, 31.29], [4.47, 6.92, 31.29], [4.47, 5.19, 30.01], [1.48, 0.01, 30.01], [7.46, 0.01, 30.01], [1.48, 1.74, 28.77], [2.97, 6.06, 27.54], [-2.99, 6.06, 27.54], [-0.01, 0.89, 27.53], [7.5, 1.75, 26.26], [4.49, 6.95, 26.28], [4.52, 5.16, 25.13], [1.46, 0.08, 24.93], [7.45, 0.02, 25.04], [1.43, 1.77, 23.54], [3.07, 6.01, 22.75], [-3.07, 6.09, 22.8], [0.05, 0.73, 22.14]], "relaxed_positions_A": [[-0.0, 2.58, 7.17], [4.49, 7.76, 8.04], [2.25, 1.29, 8.79], [-0.0, 2.59, 9.75], [4.48, 7.77, 10.69], [2.24, 1.29, 11.6], [0.0, 2.59, 12.5], [0.0, 0.0, 13.41], [2.24, 1.29, 14.33], [0.0, 2.59, 15.24], [4.48, 7.75, 16.19], [2.25, 1.29, 17.07], [-0.01, 2.59, 17.82], [4.47, 7.72, 19.01], [2.17, 1.34, 19.8], [-0.02, 2.6, 20.32], [-2.25, 6.47, 7.17], [6.73, 3.88, 8.04], [0.0, 5.18, 8.79], [-2.24, 6.47, 9.75], [6.72, 3.88, 10.69], [-0.0, 5.18, 11.6], [-2.24, 6.47, 12.5], [-2.24, 3.88, 13.41], [0.0, 5.18, 14.33], [-2.24, 6.47, 15.24], [6.69, 3.9, 16.19], [-0.0, 5.19, 17.06], [-2.23, 6.5, 17.94], [6.65, 3.93, 18.99], [-0.01, 5.13, 19.77], [-2.19, 6.5, 20.46], [4.48, 2.58, 7.17], [0.0, 7.76, 8.04], [6.73, 1.29, 8.79], [4.48, 2.59, 9.75], [-0.0, 7.77, 10.69], [6.73, 1.29, 11.6], [4.48, 2.59, 12.5], [4.48, 0.0, 13.41], [6.73, 1.29, 14.33], [4.48, 2.59, 15.24], [4.47, 0.01, 16.2], [6.71, 1.29, 17.06], [4.47, 2.57, 17.94], [4.46, 0.02, 19.31], [6.76, 1.33, 19.77], [4.49, 2.54, 20.46], [2.24, 6.47, 7.17], [2.24, 3.88, 8.04], [4.49, 5.18, 8.79], [2.24, 6.47, 9.75], [2.24, 3.88, 10.69], [4.48, 5.18, 11.6], [2.24, 6.47, 12.5], [2.24, 3.88, 13.41], [4.48, 5.18, 14.33], [2.24, 6.47, 15.24], [2.26, 3.9, 16.19], [4.49, 5.18, 17.08], [2.22, 6.49, 17.93], [2.27, 3.92, 19.01], [4.47, 5.19, 20.06], [2.17, 6.51, 20.43], [2.99, 4.32, 36.03], [4.48, 1.73, 36.02], [4.46, 0.02, 35.03], [5.98, 2.57, 35.04], [3.01, 2.61, 35.03], [5.98, 4.32, 33.76], [2.99, 0.87, 32.56], [5.98, 0.87, 32.55], [4.48, 3.46, 32.56], [2.99, 4.32, 31.29], [4.48, 1.73, 31.29], [4.48, 0.0, 30.01], [5.98, 2.59, 30.01], [2.99, 2.59, 30.01], [5.98, 4.32, 28.77], [3.0, 0.86, 27.54], [5.98, 0.86, 27.53], [4.48, 3.44, 27.55], [2.97, 4.3, 26.3], [4.47, 1.72, 26.27], [4.48, 0.01, 24.97], [5.99, 2.57, 25.05], [2.95, 2.59, 24.98], [6.03, 4.29, 23.86], [3.06, 0.83, 22.46], [6.02, 0.87, 22.45], [4.41, 3.5, 22.78], [-1.49, 6.91, 36.03], [0.0, 4.32, 36.02], [-0.03, 2.61, 35.03], [1.5, 5.16, 35.04], [-1.47, 5.2, 35.03], [1.5, 6.91, 33.76], [-1.49, 3.45, 32.56], [1.49, 3.46, 32.55], [-0.0, 6.04, 32.56], [-1.5, 6.91, 31.29], [-0.0, 4.32, 31.29], [-0.0, 2.59, 30.01], [1.49, 5.18, 30.01], [-1.5, 5.18, 30.01], [1.49, 6.91, 28.77], [-1.49, 3.45, 27.53], [1.49, 3.46, 27.55], [0.01, 6.05, 27.53], [-1.49, 6.93, 26.27], [0.01, 4.28, 26.27], [-0.02, 2.6, 24.88], [1.5, 5.17, 25.03], [-1.47, 5.18, 25.05], [1.51, 6.9, 23.8], [-1.58, 3.5, 22.38], [1.59, 3.47, 22.29], [0.01, 6.01, 22.45], [7.47, 1.73, 36.03], [4.48, 6.91, 36.02], [4.46, 5.2, 35.03], [-2.99, 7.75, 35.04], [7.5, 0.02, 35.03], [1.5, 1.73, 33.76], [2.99, 6.04, 32.56], [-2.99, 6.05, 32.55], [-0.0, 0.87, 32.56], [7.47, 1.73, 31.29], [4.48, 6.91, 31.29], [4.48, 5.18, 30.01], [1.49, 0.0, 30.01], [7.47, 0.01, 30.01], [1.49, 1.73, 28.77], [3.01, 6.04, 27.56], [-2.98, 6.05, 27.55], [-0.0, 0.88, 27.55], [7.51, 1.74, 26.27], [4.5, 6.93, 26.3], [4.52, 5.16, 25.13], [1.48, 0.05, 24.98], [7.49, 0.01, 25.03], [1.47, 1.74, 23.64], [3.09, 5.99, 22.72], [-3.07, 6.09, 22.78], [0.04, 0.78, 22.29]], "largest_force_eV_per_A": 0.066}, "run_times": ["structure search with the learned potential PET-MAD and D3 (145 atoms): 587 s on 16 vCPUs (AMD EPYC).", "r²SCAN+rVV10 relaxation of a slab in our DFT code, 8 runs (64 to 145 atoms): 35 to 1,467 s each on 16 vCPUs (AMD EPYC, Intel Xeon).", "r²SCAN+rVV10 single point of a slab in our DFT code, 8 runs (64 to 145 atoms): 35 to 794 s each on 16 vCPUs (AMD EPYC, Intel Xeon)."]}